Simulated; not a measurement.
{"series": "Core levels after a step on several surfaces: first Zr(NMe₂)₄ binds at X–H and loses NMe₂ as HNMe₂; then the grafted group loses NMe₂ as HNMe₂ to another X–H; and in this step the grafted group loses NMe₂ as HNMe₂ to another X–H", "what_changes": "the surface", "about": "These values are gathered from the members' own records, and the series may have further members that aren't given here. A pair of members is compared in the methods that have both. The methods disagree on it if two put it in opposite orders, each by more than any stated margin, and it's otherwise too close to tell if one is within that margin. Signs are counted likewise. A percentage is null where the mean size is within the margin. Agreement between methods doesn't show that they're right.", "quantities": [{"quantity": "Zr 3d5/2 binding energy from the clean face's vacuum level, in eV", "methods_and_checks": ["Plane-wave PAW DFT in VASP 6.6.1, as the difference of total energies with and without a core hole, corrected on a surface for the hole's periodic images. Each functional takes the same structure, which r²SCAN+rVV10 in our DFT code relaxed, mostly from a learned potential's proposal. Each element's binding energies are tied to one measured line, so the functionals' agreement on their size shows little, and it's their changes between members that test them. The runs have a frozen core, and on our test molecules r²SCAN's 2p shifts of Al, Si, P and S were on average 6 to 7% larger than all-electron PySCF's, by up to 0.6 eV, and some metals' were off by as large a share or more. A small shift whose initial- and final-state parts nearly cancel can be off by a larger one. A member with unlike atoms of an element gives the sort that its note names. Unless the quantity names an element, that atom can be of another element from one member to the next, as the one that binds comes first. Outside metals each face has its own zero, its vacuum level, so a change of binding energy between faces includes that of their potentials, and spectra wouldn't show it as it stands. Members can differ in their site and coverage, and their own records have the known errors."], "members": [{"member": "amorphous SiO₂ with 4.1 OH per nm²", "note": "3d5/2 of Zr in C2H6NZr, bonded to N, and to 4 O of the surface; its sort is unchecked against measurements", "r²SCAN": 187.74, "HSE06": 187.78, "PBEsol": 187.39}, {"member": "hydroxylated monoclinic ZrO₂(-111), with 4.5 bridging OH per nm²", "note": "3d5/2 of Zr in C2H6NZr, bonded to N, and to 4 O of the surface; its sort is unchecked against measurements", "r²SCAN": 184.98, "HSE06": 184.97, "PBEsol": 184.74}], "agreement": {"margin": 0.1, "all methods": {"on_each_member's_sign": {"agree": 2, "disagree": 0}, "on_each_pair's_order": {"agree": 1, "disagree": 0}}, "HSE06 against r²SCAN": {"on_each_member's_sign": {"agree": 2, "disagree": 0}, "on_each_pair's_order": {"agree": 1, "disagree": 0}, "mean_difference": 0.015, "mean_absolute_difference_as_percent_of_the_mean_size": 0.0, "mean_absolute_difference_in_changes_between_members_as_percent_of_their_mean_size": 1.8}, "PBEsol against r²SCAN": {"on_each_member's_sign": {"agree": 2, "disagree": 0}, "on_each_pair's_order": {"agree": 1, "disagree": 0}, "mean_difference": -0.295, "mean_absolute_difference_as_percent_of_the_mean_size": 0.2, "mean_absolute_difference_in_changes_between_members_as_percent_of_their_mean_size": 4.0}}}, {"quantity": "N 1s binding energy from the clean face's vacuum level, in eV", "methods_and_checks": ["Plane-wave PAW DFT in VASP 6.6.1, as the difference of total energies with and without a core hole, corrected on a surface for the hole's periodic images. Each functional takes the same structure, which r²SCAN+rVV10 in our DFT code relaxed, mostly from a learned potential's proposal. Each element's binding energies are tied to one measured line, so the functionals' agreement on their size shows little, and it's their changes between members that test them. The runs have a frozen core, and on our test molecules r²SCAN's 2p shifts of Al, Si, P and S were on average 6 to 7% larger than all-electron PySCF's, by up to 0.6 eV, and some metals' were off by as large a share or more. A small shift whose initial- and final-state parts nearly cancel can be off by a larger one. A member with unlike atoms of an element gives the sort that its note names. Unless the quantity names an element, that atom can be of another element from one member to the next, as the one that binds comes first. Outside metals each face has its own zero, its vacuum level, so a change of binding energy between faces includes that of their potentials, and spectra wouldn't show it as it stands. Members can differ in their site and coverage, and their own records have the known errors."], "members": [{"member": "amorphous SiO₂ with 4.1 OH per nm²", "note": "1s of N in C2H6NZr, bonded to 2 C and Zr; its sort is unchecked against measurements", "r²SCAN": 403.9, "HSE06": 403.94, "PBEsol": 404.06}, {"member": "hydroxylated monoclinic ZrO₂(-111), with 4.5 bridging OH per nm²", "note": "1s of N in C2H6NZr, bonded to 2 C and Zr; its sort is unchecked against measurements", "r²SCAN": 401.96, "HSE06": 402.01, "PBEsol": 402.15}], "agreement": {"margin": 0.1, "all methods": {"on_each_member's_sign": {"agree": 2, "disagree": 0}, "on_each_pair's_order": {"agree": 1, "disagree": 0}}, "HSE06 against r²SCAN": {"on_each_member's_sign": {"agree": 2, "disagree": 0}, "on_each_pair's_order": {"agree": 1, "disagree": 0}, "mean_difference": 0.045, "mean_absolute_difference_as_percent_of_the_mean_size": 0.0, "mean_absolute_difference_in_changes_between_members_as_percent_of_their_mean_size": 0.5}, "PBEsol against r²SCAN": {"on_each_member's_sign": {"agree": 2, "disagree": 0}, "on_each_pair's_order": {"agree": 1, "disagree": 0}, "mean_difference": 0.175, "mean_absolute_difference_as_percent_of_the_mean_size": 0.0, "mean_absolute_difference_in_changes_between_members_as_percent_of_their_mean_size": 1.5}}}, {"quantity": "C 1s binding energy from the clean face's vacuum level, in eV", "methods_and_checks": ["Plane-wave PAW DFT in VASP 6.6.1, as the difference of total energies with and without a core hole, corrected on a surface for the hole's periodic images. Each functional takes the same structure, which r²SCAN+rVV10 in our DFT code relaxed, mostly from a learned potential's proposal. Each element's binding energies are tied to one measured line, so the functionals' agreement on their size shows little, and it's their changes between members that test them. The runs have a frozen core, and on our test molecules r²SCAN's 2p shifts of Al, Si, P and S were on average 6 to 7% larger than all-electron PySCF's, by up to 0.6 eV, and some metals' were off by as large a share or more. A small shift whose initial- and final-state parts nearly cancel can be off by a larger one. A member with unlike atoms of an element gives the sort that its note names. Unless the quantity names an element, that atom can be of another element from one member to the next, as the one that binds comes first. Outside metals each face has its own zero, its vacuum level, so a change of binding energy between faces includes that of their potentials, and spectra wouldn't show it as it stands. Members can differ in their site and coverage, and their own records have the known errors."], "members": [{"member": "amorphous SiO₂ with 4.1 OH per nm²", "note": "1s of C in C2H6NZr, bonded to 3 H and N; its sort is unchecked against measurements", "r²SCAN": 291.47, "HSE06": 291.49, "PBEsol": 291.43}, {"member": "hydroxylated monoclinic ZrO₂(-111), with 4.5 bridging OH per nm²", "note": "1s of C in C2H6NZr, bonded to 3 H and N; its sort is unchecked against measurements", "r²SCAN": 290.03, "HSE06": 290.05, "PBEsol": 290.02}], "agreement": {"margin": 0.1, "all methods": {"on_each_member's_sign": {"agree": 2, "disagree": 0}, "on_each_pair's_order": {"agree": 1, "disagree": 0}}, "HSE06 against r²SCAN": {"on_each_member's_sign": {"agree": 2, "disagree": 0}, "on_each_pair's_order": {"agree": 1, "disagree": 0}, "mean_difference": 0.02, "mean_absolute_difference_as_percent_of_the_mean_size": 0.0, "mean_absolute_difference_in_changes_between_members_as_percent_of_their_mean_size": 0.0}, "PBEsol against r²SCAN": {"on_each_member's_sign": {"agree": 2, "disagree": 0}, "on_each_pair's_order": {"agree": 1, "disagree": 0}, "mean_difference": -0.025, "mean_absolute_difference_as_percent_of_the_mean_size": 0.0, "mean_absolute_difference_in_changes_between_members_as_percent_of_their_mean_size": 2.1}}}, {"quantity": "shift from the substrate's own line, of a surface atom that the species has changed, in eV", "methods_and_checks": ["Plane-wave PAW DFT in VASP 6.6.1, as the difference of total energies with and without a core hole, corrected on a surface for the hole's periodic images. Each functional takes the same structure, which r²SCAN+rVV10 in our DFT code relaxed, mostly from a learned potential's proposal. Each element's binding energies are tied to one measured line, so the functionals' agreement on their size shows little, and it's their changes between members that test them. The runs have a frozen core, and on our test molecules r²SCAN's 2p shifts of Al, Si, P and S were on average 6 to 7% larger than all-electron PySCF's, by up to 0.6 eV, and some metals' were off by as large a share or more. A small shift whose initial- and final-state parts nearly cancel can be off by a larger one. A member with unlike atoms of an element gives the sort that its note names. Unless the quantity names an element, that atom can be of another element from one member to the next, as the one that binds comes first. Outside metals each face has its own zero, its vacuum level, so a change of binding energy between faces includes that of their potentials, and spectra wouldn't show it as it stands. Members can differ in their site and coverage, and their own records have the known errors."], "members": [{"member": "amorphous SiO₂ with 4.1 OH per nm²", "note": "1s of surface O bonded to Si, and to Zr of the species; its sort is unchecked against measurements", "r²SCAN": -1.33, "HSE06": -1.28, "PBEsol": -1.2}, {"member": "hydroxylated monoclinic ZrO₂(-111), with 4.5 bridging OH per nm²", "note": "1s of surface O bonded to Zr, and to Zr of the species; its sort is unchecked against measurements", "r²SCAN": -0.86, "HSE06": -0.88, "PBEsol": -0.83}], "agreement": {"margin": 0.1, "all methods": {"on_each_member's_sign": {"agree": 2, "disagree": 0}, "on_each_pair's_order": {"agree": 1, "disagree": 0}}, "HSE06 against r²SCAN": {"on_each_member's_sign": {"agree": 2, "disagree": 0}, "on_each_pair's_order": {"agree": 1, "disagree": 0}, "mean_difference": 0.015, "mean_absolute_difference_as_percent_of_the_mean_size": 3.2, "mean_absolute_difference_in_changes_between_members_as_percent_of_their_mean_size": 14.9}, "PBEsol against r²SCAN": {"on_each_member's_sign": {"agree": 2, "disagree": 0}, "on_each_pair's_order": {"agree": 1, "disagree": 0}, "mean_difference": 0.08, "mean_absolute_difference_as_percent_of_the_mean_size": 7.3, "mean_absolute_difference_in_changes_between_members_as_percent_of_their_mean_size": 21.3}}}]}